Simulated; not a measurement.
{"formula": "ZrBr", "space_group": "R-3m", "property": "electric field gradients and quadrupole couplings", "method": {"name": "r²SCAN+rVV10", "program": "dft", "known_error": "In our tests on 74 crystals, 83 quadrupole couplings of various elements lay typically 10% from the measured ones, and within 25% four times in five, though small ones can be far off."}, "notes": ["The gradients are for atoms at rest. Vzz is the tensor's principal value of largest size. A coupling is the size of eQVzz/h, for the isotope's tabulated quadrupole moment Q (Stone, IAEA, INDC(NDS)-0833, 2021)."], "caution": "Some of these results are doubtful; see the notes after them.", "values": {"sites": {"Zr": {"Vzz_1e21_V_per_m2": -1.14, "asymmetry": 0.0, "isotope": "91Zr", "quadrupole_coupling_size_MHz": 4.84, "highest_NQR_line_MHz": 1.45}, "Br": {"Vzz_1e21_V_per_m2": 4.54, "asymmetry": 0.0, "Vzz_axis": "along c", "isotope": "79Br", "quadrupole_coupling_size_MHz": 33.9, "highest_NQR_line_MHz": 17.0}}}, "structure": {"cell": {"a": 3.516, "c": 28.12}, "sites": [["Zr", "6c", 0, 0, 0.2082], ["Br", "6c", 0, 0, 0.3915]], "relaxed_in": "r²SCAN+rVV10", "starting_structure": "a measured one from the Crystallography Open Database"}, "ground_state": {"method": "r²SCAN+rVV10", "program": "dft", "energy_above_hull_meV_per_atom": 0, "magnetic_order": "none"}, "notes_on_the_results": {"notes": ["By Löwdin's projections, Br's p orbital along the axis of Vzz holds 1.76 electrons, and the two across it 1.77 each on average. These counts move charge from anions to cations, so they compare only between sites with like neighbours, and to about 0.03 electron. In our tests an imbalance of under 0.2 electron followed the gradient poorly.", "At Zr, a coarser mesh of k-points may change the gradient by up to a quarter, or by 0.04 × 10²¹ V/m² where it is small.", "The remaining notes are on the crystal's structure and ground state.", "The ground state's bands, in r²SCAN+rVV10, touch or overlap only slightly, and that functional can close a real gap."]}, "run_times": {"this_property": ["r²SCAN+rVV10 single point with electric field gradients, 2 runs (4 atoms): 8 s (4,563 k-points) and 16 s (10,816 k-points) on 16 vCPUs (AMD EPYC).", "r²SCAN+rVV10 single point (4 atoms, 2,700 k-points): 18 s on 4 vCPUs (AMD EPYC).", "Together these used 7.6 vCPU-minutes."]}}